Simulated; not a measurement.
{"formula": "C10H13Cl3CoN4", "space_group": "Cc", "property": "relaxed structure and formation energy", "method": {"name": "r²SCAN+rVV10", "program": "dft", "known_error": "On molecular and organic crystals with hydrogen in our tests, none with a Hubbard U, it put 14 formation energies 0.1 eV per atom below their measured enthalpies, and made volumes 5% too small, on average. Its competing phases and elements may have used any of our builds. Put on one zero, their energies agreed within 0.13 meV per atom in nine of ten, but about one magnetic run in fifty ended in another state."}, "notes": ["The hull is built from a list of measured and predicted phases of these elements, in the same method. Most of those were relaxed by a learned potential and then loosely by DFT, which in a few left the potential's cell as it was.", "In our tests the cohesive energies of 22 transition metals missed by 0.4 eV per atom on average, and a compound carries its elements' errors in proportion.", "The formation energy leaves out zero-point energy, which matters with so much hydrogen, and in our tests those of compounds rich in N–H bonds lay 0.06 to 0.19 eV per atom below their measured enthalpies.", "The cohesive energy is relative to free atoms, and not to free molecules.", "An organic compound can lie far above the hull and still keep, since its bonds change only over high barriers.", "The groups are judged by their atoms' distances, and leave out bonds to metals.", "A label such as C1 counts that element's sites, in the structure's order.", "The formation energy is relative to ferromagnetic fcc Co (lower in r²SCAN+rVV10 than its usual form), graphite, N₂ molecules, H₂ molecules and Cl₂ molecules.", "Our list of phases has no other structure of this formula, so none was compared.", "Without a U, the gap in r²SCAN+rVV10 of a compound with moments on an open d shell can be several times too narrow.", "r²SCAN+rVV10 can choose the wrong magnetic order, or give one to a crystal that really has none."], "caution": "Some of these results are doubtful; see the notes after them.", "values": {"formation_energy_eV_per_atom": -0.26, "energy_above_hull_meV_per_atom": 168, "cohesive_energy_eV_per_atom": 4.63, "band_gap_eV": 2.07, "gap_is_direct": true, "least_direct_gap_eV": 2.07, "density_g_per_cm3": 1.75, "volume_Å3_per_atom": 10.83, "magnetic_order": "ferromagnetic", "kind_of_order_is_decided_in_this_method": false, "net_moment_μB_per_formula_unit": 3.0, "covalent_groups_of_non_metals_per_formula_unit": {"C5H6N2": 1, "C5H7N2": 1}, "dimensions_of_bonding": 0, "is_polar": true, "nearest_neighbours_Å": {"N–H": 1.01, "C–H": 1.08, "C–N": 1.33, "Co–N": 2.01, "H–Cl": 2.18, "Co–Cl": 2.25}, "neighbours": {"Co": "1 N at 2.01 Å and 3 Cl (1 at 2.25 and 2 at 2.26 Å) [CoNCl₃ tetrahedron, angles 104 to 116°]", "C1 and C10": "1 H at 1.08 Å, 1 N at 1.35 to 1.36 Å and 1 C at 1.36 to 1.37 Å (N–C–C 120 to 123°)", "C2, C4, C5, C6, C7 and C8": "1 H at 1.08 Å and 2 C at 1.36 to 1.41 Å (C–C–C 118 to 121°)", "C3 and C9": "2 N at 1.33 to 1.36 Å and 1 C at 1.41 Å", "N1": "2 C at 1.35 and 1.36 Å (119° apart) and 1 Co at 2.01 Å", "N2 and N3": "2 H at 1.01 to 1.02 Å (119 to 121° apart) and 1 C at 1.33 to 1.35 Å", "N4": "1 H at 1.02 Å and 2 C at 1.36 Å (C–N–C 123°)", "H1, H3, H5, H6, H7, H8, H11 and H13": "1 C at 1.08 Å", "H2, H4 and H9": "1 N at 1.01 Å, facing 1 Cl at 2.35 to 2.44 Å (N–H···Cl 158 to 176°)", "H10": "1 N at 1.02 Å, facing 1 Cl at 2.18 Å (N–H···Cl 164°)", "H12": "1 N at 1.02 Å, facing 1 Cl at 2.59 Å (N–H···Cl 130°)", "Cl1 and Cl3": "1 Co at 2.25 to 2.26 Å", "Cl2": "1 H at 2.18 Å (bonded to another atom) and 1 Co at 2.26 Å"}, "lowest_mixture_of_other_formulas": [{"formula": "NH4Cl", "space_group": "P-43m", "share_of_atoms": 0.581, "formation_energy_eV_per_atom": -0.706, "structure_is_from": "the Materials Project"}, {"formula": "C", "share_of_atoms": 0.306}, {"formula": "C3H6N6", "space_group": "P2_1/c", "share_of_atoms": 0.081, "formation_energy_eV_per_atom": -0.23}, {"formula": "Co", "share_of_atoms": 0.032}], "energy_above_that_mixture_meV_per_atom": 168}, "structure": {"cell": {"a": 12.592, "b": 7.997, "c": 13.89, "beta": 106.19}, "sites": [["Co", "4a", 0.0011, 0.1576, 0.0028], ["C", "4a", 0.0092, 0.4477, 0.1256], ["C", "4a", 0.0282, 0.4485, 0.7074], ["C", "4a", 0.0511, 0.2092, 0.2252], ["C", "4a", 0.0615, 0.4794, 0.3029], ["C", "4a", 0.0729, 0.309, 0.3122], ["C", "4a", 0.244, 0.2217, 0.5937], ["C", "4a", 0.2515, 0.3918, 0.5855], ["C", "4a", 0.2699, 0.1444, 0.6882], ["C", "4a", 0.2855, 0.4902, 0.6728], ["C", "4a", 0.3037, 0.2419, 0.7717], ["N", "4a", 0.021, 0.2795, 0.1328], ["N", "4a", 0.0582, 0.0415, 0.2325], ["N", "4a", 0.2955, 0.3445, 0.1713], ["N", "4a", 0.3106, 0.4101, 0.7626], ["H", "4a", 0.0169, 0.3151, 0.6965], ["H", "4a", 0.0403, 0.03, 0.6699], ["H", "4a", 0.0771, 0.442, 0.8688], ["H", "4a", 0.0906, 0.0131, 0.8001], ["H", "4a", 0.0954, 0.2479, 0.3846], ["H", "4a", 0.22, 0.145, 0.5269], ["H", "4a", 0.2341, 0.4542, 0.5137], ["H", "4a", 0.265, 0.0106, 0.696], ["H", "4a", 0.2751, 0.2846, 0.1044], ["H", "4a", 0.3214, 0.2791, 0.2365], ["H", "4a", 0.3267, 0.1949, 0.8477], ["H", "4a", 0.3373, 0.4783, 0.8268], ["H", "4a", 0.4828, 0.0028, 0.5499], ["Cl", "4a", 0.1601, 0.1629, 0.958], ["Cl", "4a", 0.3637, 0.2018, 0.3933], ["Cl", "4a", 0.4541, 0.3862, 0.0037]], "relaxed_in": "r²SCAN+rVV10", "before_relaxation": {"source": "a measured one from the Crystallography Open Database", "space_group": "Cc", "cell": {"a": 13.216, "b": 8.117, "c": 14.026, "beta": 106.24}, "sites": [["Co", "4a", 0, 0.1553, 0], ["C", "4a", 0.01, 0.4419, 0.1259], ["C", "4a", 0.0307, 0.4606, 0.7074], ["C", "4a", 0.0506, 0.2072, 0.2227], ["C", "4a", 0.0614, 0.4714, 0.2983], ["C", "4a", 0.0729, 0.3054, 0.3085], ["C", "4a", 0.2473, 0.2212, 0.5985], ["C", "4a", 0.2539, 0.3856, 0.589], ["C", "4a", 0.2716, 0.1478, 0.6921], ["C", "4a", 0.2844, 0.4836, 0.6738], ["C", "4a", 0.3019, 0.2442, 0.7725], ["N", "4a", 0.0208, 0.2733, 0.1316], ["N", "4a", 0.0601, 0.0435, 0.2302], ["N", "4a", 0.2927, 0.3544, 0.1706], ["N", "4a", 0.3081, 0.409, 0.7619], ["H", "4a", 0.0238, 0.3469, 0.7005], ["H", "4a", 0.0471, 0.0161, 0.6775], ["H", "4a", 0.0749, 0.4619, 0.8543], ["H", "4a", 0.0791, 0.0023, 0.7878], ["H", "4a", 0.0951, 0.2577, 0.3712], ["H", "4a", 0.2263, 0.1558, 0.542], ["H", "4a", 0.2383, 0.4334, 0.5263], ["H", "4a", 0.2668, 0.0343, 0.6985], ["H", "4a", 0.2777, 0.3045, 0.1143], ["H", "4a", 0.3131, 0.2989, 0.2249], ["H", "4a", 0.3187, 0.1978, 0.8356], ["H", "4a", 0.3283, 0.4686, 0.8146], ["H", "4a", 0.4875, 0.0092, 0.5635], ["Cl", "4a", 0.1532, 0.1679, 0.958], ["Cl", "4a", 0.3671, 0.2095, 0.3918], ["Cl", "4a", 0.4538, 0.3882, 0.0039]]}}, "measured": ["Measured at an unlisted temperature: a = 13.216 Å, b = 8.117 Å, c = 14.026 Å and β = 106.24° (Zhang et al., Crystal Growth & Design, 2006; COD 4504559). The relaxed volume is 7.0% smaller. In the measured cell, the relaxed fractional coordinates put every atom but H within 0.11 Å of its measured place, and every H within 0.28 Å. A measured place of H is often rough, above all where it was found with X-rays, which hardly see H and put it too near the atom that it is bonded to."], "notes_on_the_results": {"notes": ["DFT reaches this structure both by itself and after a learned potential has taken the relaxation's first steps. No distortion of lower symmetry was looked for, except any that an order of spins or orbitals brings, so the crystal may be unstable against one.", "Another state ties with parallel spins, which are shown by convention.", "Its volume ends 7% smaller than in the measured structure from which it began. The calculation leaves out thermal and zero-point expansion.", "The strongest bonds, judged by their lengths, form separate CoC₅N₂H₆Cl₃ and C₅H₇N₂ groups, and the shortest contact between those is H–Cl at 2.18 Å. Between atoms other than H it is N–Cl at 3.17 Å.", "The magnetic order is undecided, since the lowest states are too close to rank with confidence. The spins lie 7.4 Å or more apart and hardly couple, so they would be paramagnetic at all but the lowest temperatures.", "The gap depends on the order: in r²SCAN+rVV10 and on the same k-points, another state, with opposed spins and no net moment, has a gap that is 0.07 eV wider.", "The band gap is direct, at the zone-boundary point k = (1, 0, 0). Both edges of the gap belong to the minority spin. The valence bands are as high at a point near k = (0, 0.67, 0), to within 0.01 eV. Here k is in the reciprocal axes of the conventional cell."]}, "run_times": {"relaxation_and_ground_state": ["The learned potential PET-OMat, first guess at the structure, which DFT may not use (62 atoms): 40 s on 4 vCPUs (AMD EPYC).", "r²SCAN+rVV10 single point, 12 runs: from 13 s (62 atoms, 15 k-points, light settings) to 29 s (124 atoms, 9 k-points, spin-polarised, light settings) on 16 vCPUs, summing to 3.5 min.", "r²SCAN+rVV10 relaxation, 5 runs (spin-polarised): from 28 s (62 atoms, 18 k-points, 2 steps) to 76 s (62 atoms, 15 k-points, 12 steps) on 16 vCPUs (AMD EPYC), summing to 4.6 min.", "r²SCAN+rVV10 single point with band energies, 2 runs (62 atoms, 64 k-points, spin-polarised): 63 s (bands at 15 k-points) and 3.0 min (bands at 51 k-points) on 16 vCPUs (AMD EPYC).", "Together these used 3.3 vCPU-hours."]}}